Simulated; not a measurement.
{"series": "On ZnF₂(110), one Zn atom takes one OiPr after another", "what_changes": "their number", "about": "These values are gathered from the members' own records, and the series may have further members that aren't given here. A pair of members is compared in the methods that have both. The methods disagree on it if two put it in opposite orders, each by more than any stated margin, and it's otherwise too close to tell if one is within that margin. Signs are counted likewise. A percentage is null where the mean size is within the margin. Agreement between methods doesn't show that they're right.", "quantities": [{"quantity": "the energy to take up the last ligand from its acid, in eV", "methods_and_checks": ["A model of a step in thermal atomic layer etching. Materials and reagents are varied systematically, so this pair needn't be a known or workable etch. Each value is the energy of its equation's right side less the left, so a large positive one is a very unfavourable step. What isn't in square brackets is a gas. Each gas is the one written molecule, though some would condense or form dimers, as those of Al and Ga do strongly. Plane-wave PAW DFT, with no zero-point terms. Learned potentials proposed the structures, r²SCAN+rVV10 converged them, and any other method is a single point on those. RPBE has no dispersion term, so can put a state that dispersion binds, as it does a large adsorbed molecule, far too high. This sort missed our check against the temperatures at which chlorosilanes and TiCl₄ begin to etch fluoride powders, which tests only an order. Over 17 cases, the energy of an atom's whole removal from one flat face in r²SCAN+rVV10 put 28 of 38 like pairs (74%) in the measured order, where the mark was 75% and chance gives 50%. Those cases rest on seven slabs, and no other ligand or sort of surface was tested. With two or more ligands on the atom, one search alone can miss a far lower form. "], "members": [{"member": "1", "note": "[surface] + iPrOH → [Zn with 1 OiPr] + HF. OiPr is isopropoxide.", "r²SCAN+rVV10": -0.33, "HSE06-D3(BJ)": -0.25, "rev-vdW-DF2": -0.3, "RPBE": 0.49, "ωB97M-V": -0.33}, {"member": "2", "note": "[Zn with 1 OiPr] + iPrOH → [Zn with 2 OiPr] + HF. OiPr is isopropoxide. By a learned potential, the surface with 2 OiPr on its Zn atom and 2 F fewer is metastable by about 0.4 eV.", "r²SCAN+rVV10": 0.55, "HSE06-D3(BJ)": 0.59, "rev-vdW-DF2": 0.45, "RPBE": 1.28, "ωB97M-V": 0.48}], "agreement": {"margin": 0.03, "all methods but RPBE": {"on_each_member's_sign": {"agree": 2, "disagree": 0}, "on_each_pair's_order": {"agree": 1, "disagree": 0}}, "all methods": {"on_each_member's_sign": {"agree": 1, "disagree": 1}, "on_each_pair's_order": {"agree": 1, "disagree": 0}}, "HSE06-D3(BJ) against r²SCAN+rVV10": {"on_each_member's_sign": {"agree": 2, "disagree": 0}, "on_each_pair's_order": {"agree": 1, "disagree": 0}, "mean_difference": 0.06, "mean_absolute_difference_as_percent_of_the_mean_size": 13.6, "mean_absolute_difference_in_changes_between_members_as_percent_of_their_mean_size": 4.5}, "rev-vdW-DF2 against r²SCAN+rVV10": {"on_each_member's_sign": {"agree": 2, "disagree": 0}, "on_each_pair's_order": {"agree": 1, "disagree": 0}, "mean_difference": -0.035, "mean_absolute_difference_as_percent_of_the_mean_size": 14.8, "mean_absolute_difference_in_changes_between_members_as_percent_of_their_mean_size": 14.8}, "ωB97M-V against r²SCAN+rVV10": {"on_each_member's_sign": {"agree": 2, "disagree": 0}, "on_each_pair's_order": {"agree": 1, "disagree": 0}, "mean_difference": -0.035, "mean_absolute_difference_as_percent_of_the_mean_size": 8.0, "mean_absolute_difference_in_changes_between_members_as_percent_of_their_mean_size": 8.0}, "RPBE against r²SCAN+rVV10": {"on_each_member's_sign": {"agree": 1, "disagree": 1}, "on_each_pair's_order": {"agree": 1, "disagree": 0}, "mean_difference": 0.775, "mean_absolute_difference_as_percent_of_the_mean_size": 176.1, "mean_absolute_difference_in_changes_between_members_as_percent_of_their_mean_size": 10.2}}}, {"quantity": "the energy for the atom to leave with its ligands, in eV", "methods_and_checks": ["A model of a step in thermal atomic layer etching. Materials and reagents are varied systematically, so this pair needn't be a known or workable etch. Each value is the energy of its equation's right side less the left, so a large positive one is a very unfavourable step. What isn't in square brackets is a gas. Each gas is the one written molecule, though some would condense or form dimers, as those of Al and Ga do strongly. Plane-wave PAW DFT, with no zero-point terms. Learned potentials proposed the structures, r²SCAN+rVV10 converged them, and any other method is a single point on those. RPBE has no dispersion term, so can put a state that dispersion binds, as it does a large adsorbed molecule, far too high. This sort missed our check against the temperatures at which chlorosilanes and TiCl₄ begin to etch fluoride powders, which tests only an order. Over 17 cases, the energy of an atom's whole removal from one flat face in r²SCAN+rVV10 put 28 of 38 like pairs (74%) in the measured order, where the mark was 75% and chance gives 50%. Those cases rest on seven slabs, and no other ligand or sort of surface was tested. With two or more ligands on the atom, one search alone can miss a far lower form. "], "members": [{"member": "1", "note": "[Zn with 1 OiPr] → [vacancy] + ZnF(OiPr). In r²SCAN+rVV10 the vacancy can heal by 0.7 eV.", "r²SCAN+rVV10": 4.62, "HSE06-D3(BJ)": 4.13, "rev-vdW-DF2": 3.65, "RPBE": 1.7, "ωB97M-V": 4.5}, {"member": "2", "note": "[Zn with 2 OiPr] → [vacancy] + Zn(OiPr)₂. By a learned potential, the surface with 2 OiPr on its Zn atom and 2 F fewer is metastable by about 0.4 eV. In r²SCAN+rVV10 the vacancy can heal by 0.7 eV.", "r²SCAN+rVV10": 4.41, "HSE06-D3(BJ)": 3.87, "rev-vdW-DF2": 3.53, "RPBE": 0.89, "ωB97M-V": 4.38}], "agreement": {"margin": 0.03, "all methods but RPBE": {"on_each_member's_sign": {"agree": 2, "disagree": 0}, "on_each_pair's_order": {"agree": 1, "disagree": 0}}, "all methods": {"on_each_member's_sign": {"agree": 2, "disagree": 0}, "on_each_pair's_order": {"agree": 1, "disagree": 0}}, "HSE06-D3(BJ) against r²SCAN+rVV10": {"on_each_member's_sign": {"agree": 2, "disagree": 0}, "on_each_pair's_order": {"agree": 1, "disagree": 0}, "mean_difference": -0.515, "mean_absolute_difference_as_percent_of_the_mean_size": 11.4, "mean_absolute_difference_in_changes_between_members_as_percent_of_their_mean_size": 23.8}, "rev-vdW-DF2 against r²SCAN+rVV10": {"on_each_member's_sign": {"agree": 2, "disagree": 0}, "on_each_pair's_order": {"agree": 1, "disagree": 0}, "mean_difference": -0.925, "mean_absolute_difference_as_percent_of_the_mean_size": 20.5, "mean_absolute_difference_in_changes_between_members_as_percent_of_their_mean_size": 42.9}, "ωB97M-V against r²SCAN+rVV10": {"on_each_member's_sign": {"agree": 2, "disagree": 0}, "on_each_pair's_order": {"agree": 1, "disagree": 0}, "mean_difference": -0.075, "mean_absolute_difference_as_percent_of_the_mean_size": 1.7, "mean_absolute_difference_in_changes_between_members_as_percent_of_their_mean_size": 42.9}, "RPBE against r²SCAN+rVV10": {"on_each_member's_sign": {"agree": 2, "disagree": 0}, "on_each_pair's_order": {"agree": 1, "disagree": 0}, "mean_difference": -3.22, "mean_absolute_difference_as_percent_of_the_mean_size": 71.3, "mean_absolute_difference_in_changes_between_members_as_percent_of_their_mean_size": 285.7}}}, {"quantity": "the energy of the whole removal from this site, in eV", "methods_and_checks": ["A model of a step in thermal atomic layer etching. Materials and reagents are varied systematically, so this pair needn't be a known or workable etch. Each value is the energy of its equation's right side less the left, so a large positive one is a very unfavourable step. What isn't in square brackets is a gas. Each gas is the one written molecule, though some would condense or form dimers, as those of Al and Ga do strongly. Plane-wave PAW DFT, with no zero-point terms. Learned potentials proposed the structures, r²SCAN+rVV10 converged them, and any other method is a single point on those. RPBE has no dispersion term, so can put a state that dispersion binds, as it does a large adsorbed molecule, far too high. This sort missed our check against the temperatures at which chlorosilanes and TiCl₄ begin to etch fluoride powders, which tests only an order. Over 17 cases, the energy of an atom's whole removal from one flat face in r²SCAN+rVV10 put 28 of 38 like pairs (74%) in the measured order, where the mark was 75% and chance gives 50%. Those cases rest on seven slabs, and no other ligand or sort of surface was tested. With two or more ligands on the atom, one search alone can miss a far lower form. "], "members": [{"member": "1", "note": "[surface] + iPrOH → [vacancy] + ZnF(OiPr) + HF. In r²SCAN+rVV10 the vacancy can heal by 0.7 eV.", "r²SCAN+rVV10": 4.29, "HSE06-D3(BJ)": 3.87, "rev-vdW-DF2": 3.35, "RPBE": 2.19, "ωB97M-V": 4.17}, {"member": "2", "note": "[surface] + 2 iPrOH → [vacancy] + Zn(OiPr)₂ + 2 HF. In r²SCAN+rVV10 the vacancy can heal by 0.7 eV.", "r²SCAN+rVV10": 4.62, "HSE06-D3(BJ)": 4.21, "rev-vdW-DF2": 3.68, "RPBE": 2.66, "ωB97M-V": 4.53}], "agreement": {"margin": 0.03, "all methods but RPBE": {"on_each_member's_sign": {"agree": 2, "disagree": 0}, "on_each_pair's_order": {"agree": 1, "disagree": 0}}, "all methods": {"on_each_member's_sign": {"agree": 2, "disagree": 0}, "on_each_pair's_order": {"agree": 1, "disagree": 0}}, "HSE06-D3(BJ) against r²SCAN+rVV10": {"on_each_member's_sign": {"agree": 2, "disagree": 0}, "on_each_pair's_order": {"agree": 1, "disagree": 0}, "mean_difference": -0.415, "mean_absolute_difference_as_percent_of_the_mean_size": 9.3, "mean_absolute_difference_in_changes_between_members_as_percent_of_their_mean_size": 3.0}, "rev-vdW-DF2 against r²SCAN+rVV10": {"on_each_member's_sign": {"agree": 2, "disagree": 0}, "on_each_pair's_order": {"agree": 1, "disagree": 0}, "mean_difference": -0.94, "mean_absolute_difference_as_percent_of_the_mean_size": 21.1, "mean_absolute_difference_in_changes_between_members_as_percent_of_their_mean_size": 0.0}, "ωB97M-V against r²SCAN+rVV10": {"on_each_member's_sign": {"agree": 2, "disagree": 0}, "on_each_pair's_order": {"agree": 1, "disagree": 0}, "mean_difference": -0.105, "mean_absolute_difference_as_percent_of_the_mean_size": 2.4, "mean_absolute_difference_in_changes_between_members_as_percent_of_their_mean_size": 9.1}, "RPBE against r²SCAN+rVV10": {"on_each_member's_sign": {"agree": 2, "disagree": 0}, "on_each_pair's_order": {"agree": 1, "disagree": 0}, "mean_difference": -2.03, "mean_absolute_difference_as_percent_of_the_mean_size": 45.6, "mean_absolute_difference_in_changes_between_members_as_percent_of_their_mean_size": 42.4}}}, {"quantity": "the energy of the whole removal from the bulk crystal, in eV", "methods_and_checks": ["A model of a step in thermal atomic layer etching. Materials and reagents are varied systematically, so this pair needn't be a known or workable etch. Each value is the energy of its equation's right side less the left, so a large positive one is a very unfavourable step. What isn't in square brackets is a gas. Each gas is the one written molecule, though some would condense or form dimers, as those of Al and Ga do strongly. Plane-wave PAW DFT, with no zero-point terms. Learned potentials proposed the structures, r²SCAN+rVV10 converged them, and any other method is a single point on those. RPBE has no dispersion term, so can put a state that dispersion binds, as it does a large adsorbed molecule, far too high. This sort missed our check against the temperatures at which chlorosilanes and TiCl₄ begin to etch fluoride powders, which tests only an order. Over 17 cases, the energy of an atom's whole removal from one flat face in r²SCAN+rVV10 put 28 of 38 like pairs (74%) in the measured order, where the mark was 75% and chance gives 50%. Those cases rest on seven slabs, and no other ligand or sort of surface was tested. With two or more ligands on the atom, one search alone can miss a far lower form. "], "members": [{"member": "1", "note": "[Zn's share of the crystal] + iPrOH → ZnF(OiPr) + HF.", "r²SCAN+rVV10": 3.11, "HSE06-D3(BJ)": 2.86, "rev-vdW-DF2": 2.42, "RPBE": 1.63, "ωB97M-V": 3.04}, {"member": "2", "note": "[Zn's share of the crystal] + 2 iPrOH → Zn(OiPr)₂ + 2 HF.", "r²SCAN+rVV10": 3.45, "HSE06-D3(BJ)": 3.2, "rev-vdW-DF2": 2.75, "RPBE": 2.11, "ωB97M-V": 3.4}], "agreement": {"margin": 0.03, "all methods but RPBE": {"on_each_member's_sign": {"agree": 2, "disagree": 0}, "on_each_pair's_order": {"agree": 1, "disagree": 0}}, "all methods": {"on_each_member's_sign": {"agree": 2, "disagree": 0}, "on_each_pair's_order": {"agree": 1, "disagree": 0}}, "HSE06-D3(BJ) against r²SCAN+rVV10": {"on_each_member's_sign": {"agree": 2, "disagree": 0}, "on_each_pair's_order": {"agree": 1, "disagree": 0}, "mean_difference": -0.25, "mean_absolute_difference_as_percent_of_the_mean_size": 7.6, "mean_absolute_difference_in_changes_between_members_as_percent_of_their_mean_size": 0.0}, "rev-vdW-DF2 against r²SCAN+rVV10": {"on_each_member's_sign": {"agree": 2, "disagree": 0}, "on_each_pair's_order": {"agree": 1, "disagree": 0}, "mean_difference": -0.695, "mean_absolute_difference_as_percent_of_the_mean_size": 21.2, "mean_absolute_difference_in_changes_between_members_as_percent_of_their_mean_size": 2.9}, "ωB97M-V against r²SCAN+rVV10": {"on_each_member's_sign": {"agree": 2, "disagree": 0}, "on_each_pair's_order": {"agree": 1, "disagree": 0}, "mean_difference": -0.06, "mean_absolute_difference_as_percent_of_the_mean_size": 1.8, "mean_absolute_difference_in_changes_between_members_as_percent_of_their_mean_size": 5.9}, "RPBE against r²SCAN+rVV10": {"on_each_member's_sign": {"agree": 2, "disagree": 0}, "on_each_pair's_order": {"agree": 1, "disagree": 0}, "mean_difference": -1.41, "mean_absolute_difference_as_percent_of_the_mean_size": 43.0, "mean_absolute_difference_in_changes_between_members_as_percent_of_their_mean_size": 41.2}}}]}